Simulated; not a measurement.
{"material": "amorphous Nb₄₄Si₃₄Ti₂₂ oxide", "family": "optical oxide films and glasses", "design": {"base": "Nb", "second": "Ti", "second_percent": 22, "third": "Si", "third_percent": 34, "fourth": null, "fourth_percent": 0}, "nominal_atomic_percent": {"Nb": 13.66, "O": 68.94, "Si": 10.56, "Ti": 6.83}, "method": "One cell of this glass, which learned potentials quenched from the melt and DFT then relaxed. One cell's values scatter about the glass's. Springs kept the hot anions from pairing. So fast a quench leaves more disorder than a real glass has, and the composition may really crystallise or unmix. VASP then calculated the cells in r²SCAN+rVV10 at one k-point, without spin. A cell counts as relaxed if no force is over 0.15 eV/Å. A learned potential proposes how the ions follow a strain or a field, and directions in which it slides are pinned. That can leave one cell's modulus a fifth too high. The moduli are Voigt's averages, an upper bound. Neighbours are counted within 1.32 times the cation's usual distance to its three nearest anions, and their means are over the cations. The mean bond length averages each kind of bond's median. The formation energy is from the elements' crystals and molecules, whose runs had their own cutoff and k-meshes, with no correction. The electrons' responses are plain r²SCAN's. The spectrum is of independent electrons on a finer mesh, with the empty bands raised by HSE06's shift. Tauc's line is fitted where α is 30,000 to 200,000 per cm, and no gap is given where it ends well below the cells' lowest transitions. The index is at 633 nm, from ε∞ in a finite field, with that spectrum's dispersion.", "check_against_measurements": {"summary": "Against measurements on dense films and bulk glasses of oxides and oxynitrides, this method's mean error, and its root-mean-square error in a change, were: density 1% low and 5% (45 cases); Young's modulus 18% low and 21% (29 cases); index 1% high and 3% (34 cases); dielectric constant κ 3% low and 37% (76 cases); Tauc gap 13% low and 23% (31 cases, and 1 with no value). Over amorphous materials of all sorts, they were 1% high and 2% for 50 bond lengths, and 1% high and 13% for 53 coordination numbers. No formation energy or thermal conductivity was compared.", "properties": {"density": {"bar": "met", "least_change_taken_as_resolved": "12%"}, "Young's modulus": {"bar": "missed, with an error in a change of 21% (23% among films), against a bar of 11% and 64% for predicting no change", "least_change_taken_as_resolved": "26%"}, "refractive index": {"bar": "missed, with an error in a change of 4.1% among films, against a bar of 3.5% and 19% for predicting no change", "least_change_taken_as_resolved": "7%"}, "dielectric constant κ": {"bar": "missed, with an error in a change of 37% (45% among films), against a bar of 15% and 90% for predicting no change", "least_change_taken_as_resolved": "57%"}, "Tauc gap": {"bar": "missed, with an error in a change of 23%, against a bar of 9% and 39% for predicting no change", "least_change_taken_as_resolved": "26%"}, "mean bond length": {"bar": "missed, with an error in a change of 2.7% among films, against a bar of 2% and 22% for predicting no change", "least_change_taken_as_resolved": "4%"}, "mean coordination number": {"bar": "missed, with an error in a change of 13% (15% among films), against a bar of 10% and 69% for predicting no change", "least_change_taken_as_resolved": "17%"}}}, "atoms_in_the_cell": {"Nb": 14, "O": 71, "Si": 11, "Ti": 7}, "density_g_per_cm3": 3.479, "youngs_modulus_gpa": 68.597, "mean_coordination": 4.906, "mean_bond_length_angstrom": 1.834, "formation_energy_ev_per_atom": -2.956, "bulk_modulus_gpa": 44.292, "shear_modulus_gpa": 27.618, "failures": [], "structure_from_the_learned_potential": {"cubic_cell_side_angstrom": 11.359, "positions_angstrom": {"Nb": [[7.236, 1.079, 4.63], [3.577, 1.913, 4.576], [4.042, 1.215, 9.898], [1.012, 0.226, 10.011], [6.521, 11.161, 0.778], [8.845, 10.814, 9.219], [4.602, 7.525, 4.192], [4.546, 8.251, 0.385], [8.04, 9.482, 3.779], [8.175, 7.664, 0.483], [3.206, 9.003, 8.531], [7.373, 6.356, 4.843], [2.615, 0.603, 7.33], [9.475, 5.038, 6.647]], "O": [[4.419, 1.011, 8.085], [8.421, 1.08, 8.421], [7.077, 1.675, 0.778], [4.531, 8.504, 9.833], [2.434, 4.204, 11.066], [9.13, 6.036, 0.489], [2.649, 2.181, 6.29], [11.359, 6.867, 3.886], [5.553, 6.27, 5.794], [9.749, 8.786, 0.344], [6.982, 3.224, 8.637], [3.513, 9.668, 0.686], [1.057, 9.169, 4.696], [7.441, 11.017, 2.805], [1.356, 8.79, 8.745], [0.283, 8.709, 2.131], [9.262, 3.233, 7.214], [3.745, 7.522, 7.485], [2.906, 1.646, 2.929], [9.88, 9.143, 4.087], [11.269, 5.565, 6.804], [2.73, 0.913, 0.126], [4.487, 7.939, 2.466], [10.312, 4.4, 2.151], [8.036, 10.831, 10.882], [5.35, 5.262, 8.893], [6.695, 7.59, 7.782], [2.541, 5.112, 6.71], [7.849, 7.855, 10.039], [3.184, 6.318, 4.444], [10.263, 4.43, 4.634], [0.594, 7.713, 10.986], [2.856, 10.812, 9.473], [0.225, 1.788, 10.656], [6.673, 8.313, 4.547], [3.967, 3.786, 4.744], [7.939, 10.866, 5.271], [6.3, 9.238, 0.636], [8.056, 8.417, 2.274], [1.484, 4.331, 4.406], [2.258, 1.843, 9.22], [3.334, 6.73, 0.303], [7.162, 1.935, 6.31], [7.251, 3.97, 2.094], [5.85, 5.974, 3.418], [8.709, 5.659, 8.188], [3.44, 10.157, 7.125], [5.408, 0.125, 10.637], [6.599, 4.195, 11.082], [2.334, 10.418, 2.884], [0.722, 10.322, 0.121], [10.61, 10.802, 9.534], [8.405, 5.971, 3.356], [1.576, 5.424, 1.914], [8.549, 9.478, 7.991], [4.752, 2.936, 10.042], [8.408, 2.263, 3.817], [4.193, 4.693, 1.583], [7.833, 4.541, 5.352], [6.317, 6.725, 0.746], [5.324, 1.194, 4.476], [0.919, 0.242, 7.943], [4.993, 0.125, 1.903], [9.015, 3.356, 0.192], [1.371, 6.286, 8.86], [2.582, 0.084, 5.228], [0.9, 3.811, 8.406], [8.755, 6.899, 6.017], [10.343, 7.611, 8.828], [3.702, 9.072, 4.766], [11.189, 4.549, 10.896]], "Si": [[5.918, 3.956, 9.602], [9.971, 4.619, 0.541], [2.414, 10.022, 4.428], [7.499, 3.19, 0.671], [0.483, 7.551, 9.369], [2.826, 5.275, 0.862], [7.941, 2.403, 7.65], [2.823, 4.882, 5.123], [11.33, 8.48, 3.697], [0.007, 8.925, 0.557], [1.231, 5.194, 7.674]], "Ti": [[5.88, 5.283, 1.754], [3.222, 0.046, 1.656], [8.856, 4.131, 3.619], [1.09, 3.38, 10.149], [8.515, 7.608, 8.356], [5.3, 6.592, 7.609], [0.37, 5.206, 3.29]]}}, "structure_relaxed_by_dft": {"cubic_cell_side_angstrom": 11.371, "positions_angstrom": {"Nb": [[7.233, 1.074, 4.625], [3.571, 1.92, 4.546], [4.076, 1.182, 9.924], [1.038, 0.217, 10.031], [6.563, 11.16, 0.823], [8.861, 10.848, 9.253], [4.604, 7.564, 4.192], [4.571, 8.242, 0.359], [8.04, 9.468, 3.823], [8.191, 7.68, 0.509], [3.172, 9.046, 8.54], [7.32, 6.281, 4.86], [2.6, 0.679, 7.332], [9.517, 5.078, 6.62]], "O": [[4.405, 0.962, 8.087], [8.437, 1.119, 8.474], [7.072, 1.675, 0.765], [4.525, 8.495, 9.83], [2.458, 4.203, 11.071], [9.131, 6.039, 0.479], [2.62, 2.232, 6.275], [0.021, 6.883, 3.9], [5.532, 6.253, 5.818], [9.763, 8.789, 0.337], [6.984, 3.277, 8.577], [3.537, 9.666, 0.685], [1.058, 9.215, 4.708], [7.451, 10.999, 2.8], [1.329, 8.799, 8.779], [0.264, 8.737, 2.153], [9.29, 3.274, 7.211], [3.765, 7.591, 7.462], [2.935, 1.658, 2.89], [9.88, 9.127, 4.127], [11.312, 5.589, 6.822], [2.756, 0.935, 0.116], [4.496, 7.954, 2.463], [10.325, 4.427, 2.15], [8.063, 10.829, 10.927], [5.337, 5.295, 8.918], [6.727, 7.582, 7.74], [2.573, 5.133, 6.732], [7.803, 7.867, 10.076], [3.184, 6.35, 4.46], [10.258, 4.461, 4.63], [0.609, 7.705, 11.035], [2.881, 10.782, 9.551], [0.264, 1.784, 10.683], [6.661, 8.295, 4.543], [3.958, 3.797, 4.734], [7.923, 10.851, 5.269], [6.316, 9.237, 0.645], [8.076, 8.413, 2.29], [1.47, 4.357, 4.44], [2.287, 1.823, 9.21], [3.366, 6.715, 0.307], [7.221, 1.916, 6.302], [7.238, 3.964, 2.077], [5.806, 5.971, 3.442], [8.71, 5.697, 8.153], [3.315, 10.19, 7.114], [5.441, 0.118, 10.667], [6.614, 4.194, 11.057], [2.34, 10.44, 2.876], [0.737, 10.321, 0.131], [10.621, 10.833, 9.578], [8.336, 5.929, 3.325], [1.593, 5.423, 1.917], [8.568, 9.487, 8.051], [4.777, 2.912, 9.999], [8.391, 2.255, 3.792], [4.203, 4.662, 1.587], [7.806, 4.497, 5.342], [6.299, 6.731, 0.758], [5.33, 1.217, 4.46], [0.921, 0.233, 7.981], [5.012, 0.105, 1.922], [9.024, 3.36, 0.194], [1.386, 6.292, 8.892], [2.593, 0.135, 5.201], [0.937, 3.807, 8.416], [8.8, 6.853, 5.902], [10.339, 7.592, 8.905], [3.716, 9.123, 4.766], [11.212, 4.55, 10.904]], "Si": [[5.925, 3.966, 9.579], [9.986, 4.626, 0.537], [2.422, 10.062, 4.43], [7.497, 3.193, 0.651], [0.48, 7.542, 9.417], [2.845, 5.268, 0.868], [7.977, 2.426, 7.647], [2.83, 4.907, 5.134], [11.343, 8.498, 3.722], [0.012, 8.931, 0.573], [1.259, 5.204, 7.695]], "Ti": [[5.877, 5.291, 1.773], [3.244, 0.023, 1.636], [8.848, 4.127, 3.613], [1.111, 3.38, 10.165], [8.504, 7.622, 8.426], [5.285, 6.62, 7.625], [0.379, 5.225, 3.291]]}}, "run_times": ["melt and quench on the learned potential PET-MAD-S 1.6 (with VASP's single points, to correct its pressure), 6 runs (100 to 103 atoms): 3,591 to 7,209 s each on 4 vCPUs (Intel Xeon).", "r²SCAN+rVV10 relaxation in VASP, 6 runs (100 to 103 atoms): 464 to 3,316 s each on 16 vCPUs (AMD EPYC, Intel Xeon).", "r²SCAN response to a field in VASP, 4 runs (100 to 103 atoms): 3,484 to 3,922 s each on 16 vCPUs (AMD EPYC, Intel Xeon).", "r²SCAN response to a field in VASP (again, by damped steps, as the Born charges had missed their sum rule), 2 runs (103 atoms): 3,639 to 8,833 s each on 16 vCPUs (AMD EPYC).", "r²SCAN+rVV10 force constants in VASP, 4 runs (100 to 103 atoms): 642 to 1,808 s each on 16 vCPUs (AMD EPYC).", "r²SCAN+rVV10 elastic constants in VASP, 6 runs (100 to 103 atoms): 952 to 2,631 s each on 16 vCPUs (AMD EPYC, Intel Xeon).", "HSE06 levels in VASP, 4 runs (100 to 103 atoms): 295 to 541 s each on 16 vCPUs (AMD EPYC).", "r²SCAN optical spectrum in VASP, 4 runs (100 to 103 atoms): 727 to 1,623 s each on 16 vCPUs (AMD EPYC, Intel Xeon)."]}